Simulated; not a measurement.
{"material": "amorphous Si oxynitride with 64% N", "nominal_atomic_percent": {"N": 38.55, "O": 21.69, "Si": 39.76}, "how_its_cells_were_made": "The learned potential PET-MAD-S 1.6 cooled 6 melts of about 98 atoms (starting temperature 3800 to 4400 K) at 83 to 98 K/ps, with its pressure corrected to DFT's, to 45% of their starting temperature, and then to 300 K in a few ps. VASP, in r²SCAN+rVV10 without spin, then relaxed each glass's atoms and volume at 0 K. Springs kept the hot anions from pairing. So fast a quench leaves more disorder than a real glass has, and the composition may really crystallise or unmix.", "cell": "Number 6 of 6. One cell's values scatter about the glass's.", "atoms_in_the_cell": {"N": 38, "O": 21, "Si": 39}, "structure": {"method": "A learned potential's quench, last relaxed in r²SCAN+rVV10 by our DFT code.", "cubic_cell_side_angstrom": 10.371, "positions_angstrom": {"N": [[2.23, 7.78, 1.88], [6.93, 8.84, 7.41], [1.08, 5.91, 0.04], [8.66, 0.71, 3.57], [0.81, 10.02, 2.87], [9.38, 4.62, 4.77], [9.93, 7.94, 1.15], [4.63, 2.65, 5.61], [10.02, 2.47, 2.71], [4.74, 8.67, 1.13], [4.4, 10.23, 7.17], [2.64, 3.64, 9.29], [5.15, 4.76, 8.8], [1.88, 3.64, 6.07], [10.32, 2.04, 8.62], [2.87, 6.22, 7.86], [4.39, 8.45, 5.71], [0.11, 7.37, 3.88], [10.02, 4.56, 7.63], [7.37, 8.6, 10.33], [7.76, 6.09, 3.67], [9.39, 0.32, 0.76], [6.27, 0.61, 0.86], [3.97, 5.45, 5.59], [1.78, 8.58, 6.47], [3.83, 0.22, 9.9], [5.37, 2.09, 8.77], [4.92, 7.09, 3.34], [7.04, 8.88, 2.84], [6.37, 0.2, 5.16], [3.52, 5.89, 0.24], [4.26, 2.7, 0.78], [2.71, 1.63, 7.7], [2.6, 0.68, 5.11], [4.95, 7.77, 9.03], [6.65, 4.69, 6.34], [9.76, 5.31, 2.03], [2.43, 8.29, 9.53]], "O": [[5.61, 1.9, 3.15], [6.81, 2.93, 0.63], [3.49, 9.42, 3.4], [6.65, 7.62, 5.24], [9.61, 9.54, 9.03], [9.75, 3.64, 0.11], [2.6, 7.22, 4.35], [1.14, 5.99, 5.95], [5.95, 4.43, 4.05], [7.51, 2.74, 4.7], [7.95, 1.21, 9.02], [9.96, 2.34, 5.61], [7.04, 6.41, 8.41], [8.86, 6.87, 6.74], [1.7, 1.47, 10.36], [2.89, 1.21, 2.3], [8.63, 9.07, 5.23], [0.4, 7.3, 8.22], [9.05, 6.17, 9.6], [7.78, 3.81, 8.7], [1.65, 3.83, 1.5]], "Si": [[0.67, 8.31, 2.47], [0.01, 3.75, 1.64], [9.92, 6.28, 0.62], [3.16, 1.36, 0.72], [9.87, 0.75, 2.34], [5.18, 4.3, 5.47], [0.09, 3.89, 6.01], [7.9, 8.04, 6.24], [5.71, 2.11, 1.58], [6.68, 1.67, 9.87], [4.13, 7.01, 4.86], [9.65, 6.2, 8.04], [9.45, 5.95, 3.6], [7.49, 4.68, 4.76], [2.53, 5.22, 6.49], [6.6, 7.34, 3.58], [5.66, 9.42, 6.35], [2.25, 4.68, 0.24], [4.19, 6.19, 9.03], [9.06, 9.06, 0.17], [3.15, 9.61, 6.08], [6.7, 4.86, 8.04], [1.67, 2.25, 8.9], [4.14, 0.95, 8.38], [1.92, 7.67, 7.99], [4.0, 8.91, 9.95], [2.24, 7.08, 0.35], [2.91, 2.16, 6.04], [9.08, 2.26, 4.22], [1.25, 7.43, 5.19], [5.94, 1.81, 4.73], [2.37, 0.21, 3.45], [4.43, 3.37, 9.52], [9.39, 3.52, 8.87], [7.66, 9.89, 4.16], [6.63, 7.93, 8.86], [6.36, 9.31, 1.24], [3.84, 8.14, 2.46], [9.47, 0.77, 9.42]]}}, "density": {"method": "The volume that VASP's r²SCAN+rVV10 gave after the learned potential's quench.", "known_error": "It was 4% from the measured density (root mean square) in 45 oxide glasses and dense films.", "g_per_cm3": 2.92}, "thermal_conductivity": {"method": "Calculated by the harmonic theory of Allen and Feldman, in r²SCAN+rVV10 without spin, by our plane-wave PAW DFT code. That relaxed the cell's atoms again at its volume, to 0.003 eV/Å, and found its force constants by perturbation theory, at 500 eV and Γ. They were interpolated to 4×4×4 wavevectors, with the long-ranged forces of the Born charges. A mode's diffusivity sums its couplings to the others by the heat flux, and we gave that sum's delta function a Gaussian's standard deviation of 1.9 meV, which is four spacings of the lower half of the modes. The modes have Bose–Einstein statistics, and the structure is frozen at every temperature. Anharmonicity, the long free paths of sound waves, any electrons' heat and a film's interfaces are left out.", "known_error": "It usually reads low, and it failed its check on films. For about 55 bulk oxide glasses at room temperature, it gave a median 0.8 of the measured value, and 0.65 to 1.1 for eight in ten. About a quarter of those were measured as diffusivities, which we multiplied by our own heat capacities. For 19 oxide and nitride films the median was 0.8 too, but that range was 0.5 to 1.6, and it predicted the changes between one laboratory's films no better than assuming none. In–Zn and In–Ga–Zn oxides read 0.45 to 0.75, and no oxide of Hf or Zr could be checked. Other temperatures are nearly unchecked, and the cold values can be much lower still, as Si₃N₄'s was at 100 K.", "cautions": ["Some of these results are doubtful; see the notes after them."], "at_300_k_w_per_m_k": 1.28, "along_x_y_and_z_at_300_k_w_per_m_k": [1.23, 1.32, 1.29], "by_temperature_w_per_m_k": {"100 K": 0.453, "150 K": 0.742, "200 K": 0.971, "250 K": 1.15, "300 K": 1.28, "400 K": 1.46, "500 K": 1.57, "600 K": 1.64}, "notes_on_the_results": {"cautions": ["In this cell, halving or doubling the Gaussian changes the value at 100 K by 13%."]}}, "dielectric_response": {"method": "Perturbation theory in r²SCAN+rVV10 by our DFT code, on a shifted 2×2×2 mesh, with the ions' part from the harmonic modes at Γ. One soft mode can dominate that part in a cell.", "known_error": "These weren't themselves checked against measurements. In 356 oxide cells both constants were a median 2% above those of a method in VASP, whose static constant erred by about 25% against measured oxides. That one was 1.6 to 1.8 times too high for five of nine films with much La or Zr, and only 0.4 to 0.6 of the four highest measured constants, those of Nb₂O₅, SrTa₂O₆, LaLuO₃ and a bismuth borate.", "electronic_dielectric_constant": 3.47, "static_dielectric_constant": 7.14, "mean_born_charges_e": {"N": -2.29, "O": -1.92, "Si": 3.27}}, "run_times": ["r²SCAN+rVV10 relaxation, perturbation theory with a field and Allen–Feldman sums in our DFT code (98 atoms): 317 s on 16 vCPUs (AMD EPYC)."]}